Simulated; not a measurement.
{"formula": "La2Sc2Si2N", "space_group": "I4/mmm", "property": "relaxed structure and formation energy", "method": {"name": "r²SCAN", "program": "dft", "known_error": "On alloys and other crystals with few anions or none in our tests, it missed measured formation enthalpies by 0.05 eV per atom and volumes by 1.5% on average. Its competing phases and elements may have used any of our builds. Put on one zero, their energies agreed within 0.13 meV per atom in nine of ten, but about one magnetic run in fifty ended in another state."}, "notes": ["A learned potential took the relaxation's first steps, and DFT finished it. No distortion of lower symmetry was looked for, except any that an order of spins or orbitals brings, so the crystal may be unstable against one.", "In our tests the cohesive energies of 22 transition metals missed by 0.4 eV per atom on average, and a compound carries its elements' errors in proportion.", "The states at the Fermi level are averaged over about 0.1 eV.", "Our list of phases has no other structure of this formula, so none was compared."], "values": {"formation_energy_eV_per_atom": -1.214, "energy_above_hull_meV_per_atom": 0, "cohesive_energy_eV_per_atom": 5.51, "band_gap_eV": 0.0, "states_at_fermi_level_per_eV_per_atom": 0.3, "unenhanced_sommerfeld_coefficient_mJ_per_K2_per_mol_of_atoms": 0.71, "density_g_per_cm3": 4.74, "volume_Å3_per_atom": 21.93, "magnetic_order": "antiferromagnetic", "kind_of_order_is_decided_in_this_method": false, "net_moment_μB_per_formula_unit": 0.0, "dimensions_of_bonding": 3, "is_polar": false, "nearest_neighbours_Å": {"Sc–N": 2.19, "La–N": 2.69, "Sc–Si": 2.94}, "neighbours": {"La": "1 N at 2.69 Å, 5 Si (4 at 3.18 and 1 at 3.36 Å) and 4 Sc at 3.47 Å", "Sc": "2 N at 2.19 Å (180° apart), 4 Si at 2.94 Å, 4 Sc at 3.09 Å and 4 La at 3.47 Å", "Si": "4 Sc at 2.94 Å and 5 La (4 at 3.18 and 1 at 3.36 Å)", "N": "4 Sc at 2.19 Å and 2 La at 2.69 Å [NSc₄La₂ octahedron]"}, "shortest_distances_of_other_pairs_Å": {"Si–Si": 3.94}, "lowest_mixture_of_other_formulas": [{"formula": "La4Si3", "space_group": "I-43d", "share_of_atoms": 0.429, "formation_energy_eV_per_atom": -0.762, "structure_is_by_analogy": true}, {"formula": "ScN", "space_group": "Fm-3m", "share_of_atoms": 0.286, "formation_energy_eV_per_atom": -2.18, "structure_is_from": "the Materials Project"}, {"formula": "Sc5Si3", "space_group": "P6_3/mcm", "share_of_atoms": 0.163, "formation_energy_eV_per_atom": -0.81, "structure_is_from": "the Materials Project"}, {"formula": "LaScSi", "space_group": "I4/mmm", "share_of_atoms": 0.122, "formation_energy_eV_per_atom": -0.699, "structure_is_from": "the Materials Project"}], "energy_above_that_mixture_meV_per_atom": -47}, "structure": {"cell": {"a": 4.375, "c": 16.041}, "sites": [["La", "4e", 0, 0, 0.168], ["Sc", "4c", 0, 0.5, 0], ["Si", "4e", 0, 0, 0.3773], ["N", "2a", 0, 0, 0]], "relaxed_in": "r²SCAN", "before_relaxation": {"source": "a guess, made by putting other elements into another crystal's structure, and relaxing or resizing it with learned potentials", "space_group": "I4/mmm", "cell": {"a": 4.365, "c": 15.951}, "sites": [["La", "4e", 0, 0, 0.1696], ["Sc", "4c", 0, 0.5, 0], ["Si", "4e", 0, 0, 0.3765], ["N", "2a", 0, 0, 0]]}}, "notes_on_the_results": {"notes": ["The hull is built from a list of measured and predicted phases of these elements, in the same method. Most of those were relaxed by a learned potential and then loosely by DFT, which in a few left the potential's cell as it was. Unlike the crystal, the competing phases and elements weren't searched for opposed orders of spins that no one atom holds, which could lower some of them.", "The formation energy is relative to double hcp La, hcp Sc (ferromagnetic in r²SCAN, unlike the real metal; the moments lower that metal by about 40 meV per Sc atom), diamond Si and N₂ molecules.", "The relaxed crystal is itself among the listed phases, one built by analogy with a form of La₂Sc₂Si₂O.", "The magnetic order is undecided, since the lowest states are too close to rank with confidence. Each spin is spread over several atoms or lies between them. The spin density's absolute value adds up to 0.95 μB per formula unit, and the moments within atomic spheres, without their signs, to 0.21. The state that counts as parallel spins has a net moment of 0.91 μB per formula unit. DFT often gives a metal weak moments that the real one lacks, so this one's may not be real."]}, "run_times": {"relaxation_and_ground_state": ["The learned potential PET-MAD, first guess at the structure, which DFT may not use (7 atoms): 14 s on 4 vCPUs (AMD EPYC).", "r²SCAN single point, 22 runs: from 6 s (7 atoms, 100 k-points, spin-polarised, light settings) to 5.6 min (14 atoms, 864 k-points, spin-polarised) on 4 vCPUs, summing to 22 min.", "r²SCAN single point, 2 runs (14 atoms, 128 k-points, spin-polarised, light settings): 18 to 19 s each on 16 vCPUs (AMD EPYC).", "r²SCAN relaxation (7 atoms, 243 k-points, spin-polarised, 6 steps): 12 s on 16 vCPUs (AMD EPYC).", "r²SCAN relaxation (7 atoms, 243 k-points, 5 steps): 14 s on 4 vCPUs (AMD EPYC).", "r²SCAN single point with band energies (14 atoms, 288 k-points, bands at 100 k-points, spin-polarised): 2.1 min on 4 vCPUs (Intel Xeon).", "Together these used 1.9 vCPU-hours."]}}